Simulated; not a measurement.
{"material": "amorphous Ga₀.₇Si₀.₃O₁.₆₅ on InGaAs₂", "family": "amorphous insulators on silicon, germanium and other cubic channels", "design": {"channel": "InGaAs2", "host": "Ga", "guest": "Si", "share": 0.3, "nitrogen": 0}, "what": "one periodic stack of amorphous Ga₀.₇Si₀.₃O₁.₆₅ and InGaAs₂(001), with two interfaces", "formula": "Ga68In24As40O116Si19", "method": "A stack is periodic, with two abrupt interfaces on InGaAs₂(001), and has no native oxide, interlayer, hydrogen or fixed charge. Both of the channel's faces end in Ga and In. The insulator has just enough extra anions to take the electrons of the faces' cut bonds. The channel is an unstrained, ordered cell of eight atoms, and not a random alloy. The insulator was melted and quenched between the faces by the learned potential PET-MAD, with every mass set to 25 u, under restraints that keep the channel whole, its back bonds free of anions, the anions apart and the film unpolarised. Then r²SCAN relaxed it for up to about eight steps at one k-point, with the channel's inner planes held, and lined up the two sides by the potentials at their atoms. The insulator's edges are medians over 6 cells of the glass alone, which PET-MAD quenched and r²SCAN relaxed. They are from PBE0 with 1/ε∞ of exact exchange, in one snapshot of PET-MAD's zero-point and 300 K vibrations. The channel's edges are HSE06's at r²SCAN's lattice, with the valence edge raised as spin–orbit coupling raises r²SCAN's. The code is our DFT code, but for the channel's lattice and spin–orbit shift and the glass's ε∞, which are VASP's.", "check_against_measurements": {"summary": "This method failed its check, against internal photoemission from one group on 12 channels and photoemission from seven groups on silicon. Between channels, a change in the insulator's conduction edge over the channel's valence edge was 0.68 eV off (root mean square), where 0.5 was allowed and predicting no change gives 0.70. A change of insulator was 0.69 eV off for electrons, against 0.64, and 0.87 for holes, against 0.92. Without silica, both were about twice as far off as predicting no change. Against internal photoemission, the conduction edges of insulators other than silica lay 0.5 eV too low on silicon, on average, and 0.5 eV too high on germanium. Barriers for holes were 0.7 eV too high on average, and Al₂O₃'s and HfO₂'s on silicon 0.9 to 2.3 eV too high. Nine of the alloy channels weren't compared, SiGe among them. The channel's gap, which the barrier for electrons subtracts, is unchecked, as are the density, the permittivity and the bonds.", "properties": {}}, "caveats": ["The potential feels no long-range field, and it sets where the ions near the interface end up, and so the interface's dipole. Melting eight pairs again in r²SCAN moved their mean barriers by up to 0.7 eV, and the standard errors leave that out.", "A stack has a gap if r²SCAN gives it over 0.3 eV at its one k-point. The others are averaged in, and the mean is unsound if they are the majority.", "By our own rule, a cell is partly crystallised if its cations' strongest Bragg peak is over half a perfect crystal's. Glassy ones have 0.15 to 0.4 of it, and some lie between.", "The hybrid's gaps of these glasses can miss those of real films by about 2 eV either way. Silica's is 9.9 eV against a measured 8.9 (Afanas'ev and Stesmans, 2000)."], "this_stack": {"electron_barrier_ev": 1.451, "hole_barrier_ev": 4.06, "r2scan_gap_at_one_k_point_ev": 1.225}, "mean_of_all_stacks": {"electron_barrier_ev": 1.882, "hole_barrier_ev": 3.63, "percent_with_a_gap": 100.0}, "partly_crystallised": false, "strongest_bragg_peak_of_the_cations": 0.184, "mean_atom_of_the_channel_faces": {"bonds_to_insulator_anions": 2.188, "bonds_to_insulator_cations": 0.188, "bonds_along_the_face": 0.0, "share_with_under_four_bonds": 0.0}, "largest_force_left_ev_angstrom": 0.079, "quench_ps": 14.4, "structure_from_learned_potential": {"lattice_angstrom": [[11.782, 0.0, 0.0], [0.0, 11.782, 0.0], [0.0, 0.0, 34.921]], "sites_fractional": [["Ga", 0.9945, 0.0122, 0.4061], ["In", 0.2518, 0.2506, 0.4183], ["Ga", 0.0321, 0.5621, 0.4265], ["In", 0.2497, 0.7734, 0.4208], ["Ga", 0.5018, 0.0044, 0.4131], ["In", 0.7189, 0.1919, 0.4341], ["Ga", 0.4773, 0.4739, 0.4218], ["In", 0.771, 0.7803, 0.4153], ["As", 0.1162, 0.3915, 0.3826], ["As", 0.3852, 0.1316, 0.3754], ["As", 0.1179, 0.8776, 0.3723], ["As", 0.3859, 0.6295, 0.3827], ["As", 0.621, 0.3614, 0.3872], ["As", 0.8743, 0.1495, 0.3765], ["As", 0.6187, 0.8795, 0.3736], ["As", 0.8932, 0.633, 0.38], ["Ga", 0.005, 0.2644, 0.3381], ["In", 0.2546, 0.0049, 0.3345], ["Ga", 0.0023, 0.7499, 0.3348], ["In", 0.2536, 0.5028, 0.3384], ["Ga", 0.5066, 0.2552, 0.3375], ["In", 0.7563, 0.009, 0.3354], ["Ga", 0.5015, 0.7482, 0.3373], ["In", 0.7495, 0.4954, 0.3411], ["As", 0.1151, 0.125, 0.2952], ["As", 0.385, 0.375, 0.2952], ["As", 0.1151, 0.625, 0.2952], ["As", 0.385, 0.875, 0.2952], ["As", 0.6151, 0.125, 0.2952], ["As", 0.885, 0.375, 0.2952], ["As", 0.6151, 0.625, 0.2952], ["As", 0.885, 0.875, 0.2952], ["Ga", 0.0, 0.0, 0.253], ["In", 0.25, 0.25, 0.253], ["Ga", 0.0, 0.5, 0.253], ["In", 0.25, 0.75, 0.253], ["Ga", 0.5, 0.0, 0.253], ["In", 0.75, 0.25, 0.253], ["Ga", 0.5, 0.5, 0.253], ["In", 0.75, 0.75, 0.253], ["As", 0.1151, 0.375, 0.2109], ["As", 0.385, 0.125, 0.2109], ["As", 0.1151, 0.875, 0.2109], ["As", 0.385, 0.625, 0.2109], ["As", 0.6151, 0.375, 0.2109], ["As", 0.885, 0.125, 0.2109], ["As", 0.6151, 0.875, 0.2109], ["As", 0.885, 0.625, 0.2109], ["Ga", 0.0, 0.25, 0.1687], ["In", 0.25, 0.0, 0.1687], ["Ga", 0.0, 0.75, 0.1687], ["In", 0.25, 0.5, 0.1687], ["Ga", 0.5, 0.25, 0.1687], ["In", 0.75, 0.0, 0.1687], ["Ga", 0.5, 0.75, 0.1687], ["In", 0.75, 0.5, 0.1687], ["As", 0.1151, 0.125, 0.1265], ["As", 0.385, 0.375, 0.1265], ["As", 0.1151, 0.625, 0.1265], ["As", 0.385, 0.875, 0.1265], ["As", 0.6151, 0.125, 0.1265], ["As", 0.885, 0.375, 0.1265], ["As", 0.6151, 0.625, 0.1265], ["As", 0.885, 0.875, 0.1265], ["Ga", 0.9936, 0.0073, 0.0824], ["In", 0.252, 0.2451, 0.0841], ["Ga", 0.9998, 0.5024, 0.0866], ["In", 0.2436, 0.7598, 0.0819], ["Ga", 0.4983, 0.0002, 0.0825], ["In", 0.7478, 0.2496, 0.0792], ["Ga", 0.5087, 0.4969, 0.0847], ["In", 0.7456, 0.755, 0.0832], ["As", 0.1178, 0.3816, 0.0471], ["As", 0.3734, 0.1167, 0.038], ["As", 0.1097, 0.8945, 0.0378], ["As", 0.3978, 0.6329, 0.0461], ["As", 0.617, 0.3841, 0.0367], ["As", 0.8846, 0.1234, 0.034], ["As", 0.6282, 0.895, 0.0406], ["As", 0.882, 0.6201, 0.0457], ["Ga", 0.9985, 0.2763, 0.0004], ["In", 0.2056, 0.0463, 0.9876], ["Ga", 0.9849, 0.7562, 0.0059], ["In", 0.2862, 0.481, 0.0117], ["Ga", 0.4883, 0.2531, 0.0007], ["In", 0.7676, 0.9855, 0.9826], ["Ga", 0.5257, 0.7448, 0.0057], ["In", 0.7866, 0.4881, 0.9935], ["O", 0.5902, 0.6203, 0.602], ["O", 0.7458, 0.3443, 0.6891], ["Ga", 0.4291, 0.0036, 0.8721], ["O", 0.2822, 0.1864, 0.639], ["O", 0.2369, 0.6807, 0.9232], ["O", 0.0476, 0.827, 0.6423], ["O", 0.222, 0.0601, 0.725], ["O", 0.0135, 0.2088, 0.7813], ["O", 0.3969, 0.6899, 0.551], ["O", 0.579, 0.8676, 0.5729], ["O", 0.3115, 0.134, 0.5713], ["O", 0.5403, 0.856, 0.4936], ["O", 0.5479, 0.5042, 0.6808], ["Ga", 0.4694, 0.7966, 0.7137], ["Si", 0.2722, 0.4054, 0.72], ["O", 0.2271, 0.6454, 0.6351], ["O", 0.2484, 0.309, 0.9004], ["O", 0.5141, 0.0953, 0.529], ["O", 0.346, 0.935, 0.521], ["O", 0.3499, 0.3873, 0.4413], ["O", 0.0415, 0.5683, 0.9144], ["Ga", 0.6117, 0.3655, 0.664], ["O", 0.0764, 0.2308, 0.6042], ["Si", 0.1111, 0.9094, 0.672], ["Ga", 0.4897, 0.5972, 0.6434], ["O", 0.0496, 0.379, 0.8365], ["O", 0.5922, 0.2702, 0.8137], ["O", 0.205, 0.9716, 0.931], ["Ga", 0.6446, 0.5085, 0.5026], ["O", 0.1996, 0.484, 0.9584], ["O", 0.9066, 0.3167, 0.5108], ["Si", 0.29, 0.7651, 0.644], ["Ga", 0.3752, 0.4196, 0.4929], ["O", 0.4225, 0.0793, 0.7011], ["O", 0.1234, 0.3375, 0.5428], ["Si", 0.6299, 0.9523, 0.8148], ["Ga", 0.7761, 0.4437, 0.7325], ["O", 0.6214, 0.8357, 0.7881], ["Ga", 0.2476, 0.8773, 0.5606], ["O", 0.3167, 0.274, 0.7098], ["Ga", 0.0632, 0.085, 0.7484], ["O", 0.1491, 0.3916, 0.742], ["Ga", 0.1042, 0.3303, 0.7894], ["O", 0.5854, 0.8851, 0.7], ["Ga", 0.8373, 0.4467, 0.6589], ["Si", 0.402, 0.8691, 0.4843], ["O", 0.9537, 0.9693, 0.86], ["O", 0.9755, 0.4407, 0.5903], ["O", 0.9605, 0.7046, 0.7375], ["Ga", 0.2557, 0.8248, 0.91], ["Ga", 0.6275, 0.676, 0.7872], ["O", 0.5321, 0.2422, 0.7371], ["O", 0.6189, 0.4513, 0.5514], ["O", 0.4029, 0.8598, 0.8929], ["Si", 0.9331, 0.5597, 0.5712], ["O", 0.7462, 0.008, 0.5237], ["O", 0.9709, 0.5654, 0.8027], ["Ga", 0.1515, 0.2841, 0.8635], ["O", 0.9139, 0.7294, 0.885], ["O", 0.7777, 0.3814, 0.8204], ["Si", 0.2595, 0.5108, 0.6362], ["O", 0.0758, 0.1453, 0.8647], ["O", 0.777, 0.6471, 0.775], ["Ga", 0.9786, 0.0938, 0.8199], ["O", 0.2904, 0.124, 0.4729], ["Ga", 0.2584, 0.1147, 0.8098], ["O", 0.436, 0.8214, 0.9713], ["O", 0.9512, 0.7894, 0.8021], ["O", 0.7037, 0.4323, 0.6242], ["O", 0.9529, 0.5462, 0.5256], ["Ga", 0.0071, 0.344, 0.7115], ["O", 0.9914, 0.4541, 0.4594], ["O", 0.9115, 0.3954, 0.748], ["O", 0.796, 0.57, 0.5772], ["O", 0.417, 0.7261, 0.6647], ["O", 0.1718, 0.9162, 0.4683], ["Si", 0.6343, 0.753, 0.4814], ["O", 0.2319, 0.8402, 0.6775], ["O", 0.1183, 0.0983, 0.4282], ["Ga", 0.1495, 0.017, 0.8821], ["O", 0.6446, 0.6551, 0.9872], ["O", 0.1051, 0.6901, 0.452], ["O", 0.9314, 0.0159, 0.7715], ["O", 0.0899, 0.6721, 0.98], ["O", 0.1898, 0.4337, 0.6071], ["Ga", 0.9479, 0.8738, 0.7515], ["O", 0.3475, 0.7401, 0.4797], ["Ga", 0.5431, 0.7258, 0.5624], ["Ga", 0.3621, 0.1306, 0.5208], ["O", 0.3833, 0.0952, 0.775], ["Si", 0.9062, 0.4487, 0.4952], ["Si", 0.9398, 0.7819, 0.6174], ["O", 0.9015, 0.9117, 0.4327], ["O", 0.7925, 0.5614, 0.6951], ["O", 0.0941, 0.1047, 0.5041], ["O", 0.6348, 0.4514, 0.7538], ["Ga", 0.0283, 0.2261, 0.527], ["Si", 0.0909, 0.3592, 0.5876], ["Si", 0.3498, 0.0189, 0.7359], ["Si", 0.1407, 0.6046, 0.944], ["O", 0.2324, 0.2692, 0.8148], ["O", 0.8657, 0.828, 0.9789], ["O", 0.1463, 0.8597, 0.8696], ["O", 0.3695, 0.4683, 0.7434], ["Ga", 0.0818, 0.8013, 0.4902], ["O", 0.8083, 0.8499, 0.7254], ["O", 0.9228, 0.125, 0.5505], ["Si", 0.9115, 0.6048, 0.905], ["O", 0.596, 0.1739, 0.9746], ["Ga", 0.6745, 0.9142, 0.7393], ["O", 0.6263, 0.6677, 0.5189], ["O", 0.5378, 0.2542, 0.5903], ["O", 0.5201, 0.0363, 0.9133], ["Ga", 0.5385, 0.1585, 0.7818], ["O", 0.4959, 0.2623, 0.663], ["Ga", 0.6305, 0.4279, 0.807], ["O", 0.0633, 0.1973, 0.7058], ["Ga", 0.8415, 0.9537, 0.4813], ["Ga", 0.9731, 0.974, 0.5572], ["Ga", 0.1971, 0.1548, 0.6822], ["O", 0.5159, 0.0175, 0.8286], ["O", 0.6195, 0.6864, 0.4425], ["O", 0.8578, 0.5084, 0.8786], ["O", 0.6805, 0.2573, 0.5072], ["Ga", 0.6024, 0.97, 0.5362], ["O", 0.2842, 0.5367, 0.5083], ["O", 0.5274, 0.6735, 0.7423], ["O", 0.847, 0.1141, 0.469], ["O", 0.3899, 0.5002, 0.6226], ["O", 0.7156, 0.9327, 0.8488], ["O", 0.1899, 0.7489, 0.5303], ["O", 0.6697, 0.8599, 0.9397], ["O", 0.136, 0.032, 0.7956], ["O", 0.7799, 0.4853, 0.4815], ["O", 0.5149, 0.4845, 0.4751], ["O", 0.361, 0.3378, 0.9809], ["O", 0.7715, 0.0646, 0.9258], ["Ga", 0.6319, 0.1493, 0.9255], ["Ga", 0.8135, 0.02, 0.8775], ["Ga", 0.8447, 0.7098, 0.699], ["O", 0.3721, 0.8868, 0.7406], ["Ga", 0.2302, 0.3235, 0.9503], ["O", 0.1301, 0.2138, 0.9719], ["O", 0.309, 0.8399, 0.6062], ["Ga", 0.5091, 0.5214, 0.7325], ["O", 0.8982, 0.8844, 0.5906], ["Si", 0.304, 0.6663, 0.5186], ["Si", 0.1672, 0.056, 0.4696], ["O", 0.1371, 0.0322, 0.651], ["O", 0.131, 0.9806, 0.5711], ["O", 0.9007, 0.3675, 0.9758], ["O", 0.573, 0.566, 0.818], ["O", 0.652, 0.037, 0.7755], ["O", 0.6518, 0.2593, 0.8914], ["O", 0.8334, 0.143, 0.843], ["Ga", 0.7468, 0.7372, 0.9594], ["Ga", 0.1766, 0.1094, 0.6022], ["O", 0.2424, 0.4667, 0.68], ["O", 0.9841, 0.6743, 0.59], ["O", 0.3928, 0.915, 0.4409], ["O", 0.9821, 0.4089, 0.6652], ["O", 0.8289, 0.6107, 0.9434], ["Ga", 0.8008, 0.1644, 0.5177], ["Ga", 0.9962, 0.8196, 0.8543], ["Si", 0.4455, 0.2151, 0.7035], ["Ga", 0.4057, 0.2108, 0.6089], ["Si", 0.6764, 0.5142, 0.5874], ["Ga", 0.9116, 0.4578, 0.8342], ["O", 0.7541, 0.8184, 0.4768], ["O", 0.5991, 0.0736, 0.4443], ["O", 0.9662, 0.8881, 0.5109], ["O", 0.293, 0.0635, 0.8586], ["Ga", 0.7257, 0.2531, 0.8474], ["O", 0.0448, 0.9324, 0.7123], ["Si", 0.9124, 0.6675, 0.7813], ["O", 0.8491, 0.7343, 0.6479], ["Ga", 0.5163, 0.8855, 0.9337], ["Ga", 0.5587, 0.2529, 0.5385], ["O", 0.4135, 0.2902, 0.5184]]}, "structure_after_r2scan": {"lattice_angstrom": [[11.782, 0.0, 0.0], [0.0, 11.782, 0.0], [0.0, 0.0, 34.921]], "sites_fractional": [["Ga", 0.9987, 0.0028, 0.4102], ["In", 0.2398, 0.25, 0.4172], ["Ga", 0.0227, 0.5668, 0.4273], ["In", 0.2493, 0.7656, 0.4226], ["Ga", 0.4926, 0.0078, 0.4178], ["In", 0.7239, 0.1761, 0.4303], ["Ga", 0.4703, 0.4633, 0.4228], ["In", 0.7613, 0.7761, 0.4182], ["As", 0.1066, 0.3939, 0.3833], ["As", 0.3806, 0.1316, 0.3771], ["As", 0.1195, 0.8734, 0.3746], ["As", 0.3854, 0.6246, 0.3845], ["As", 0.6185, 0.3555, 0.3878], ["As", 0.8802, 0.138, 0.3774], ["As", 0.6105, 0.8812, 0.3774], ["As", 0.8858, 0.6351, 0.3804], ["Ga", 0.0038, 0.2623, 0.3378], ["In", 0.2529, 0.0028, 0.3353], ["Ga", 0.0002, 0.7495, 0.3354], ["In", 0.2512, 0.5013, 0.3389], ["Ga", 0.5043, 0.2533, 0.3377], ["In", 0.7511, 0.003, 0.3362], ["Ga", 0.5, 0.7475, 0.3381], ["In", 0.7452, 0.4922, 0.3414], ["As", 0.1151, 0.125, 0.2952], ["As", 0.385, 0.375, 0.2952], ["As", 0.1151, 0.625, 0.2952], ["As", 0.385, 0.875, 0.2952], ["As", 0.6151, 0.125, 0.2952], ["As", 0.885, 0.375, 0.2952], ["As", 0.6151, 0.625, 0.2952], ["As", 0.885, 0.875, 0.2952], ["Ga", 0.0, 0.0, 0.253], ["In", 0.25, 0.25, 0.253], ["Ga", 0.0, 0.5, 0.253], ["In", 0.25, 0.75, 0.253], ["Ga", 0.5, 0.0, 0.253], ["In", 0.75, 0.25, 0.253], ["Ga", 0.5, 0.5, 0.253], ["In", 0.75, 0.75, 0.253], ["As", 0.1151, 0.375, 0.2109], ["As", 0.385, 0.125, 0.2109], ["As", 0.1151, 0.875, 0.2109], ["As", 0.385, 0.625, 0.2109], ["As", 0.6151, 0.375, 0.2109], ["As", 0.885, 0.125, 0.2109], ["As", 0.6151, 0.875, 0.2109], ["As", 0.885, 0.625, 0.2109], ["Ga", 0.0, 0.25, 0.1687], ["In", 0.25, 0.0, 0.1687], ["Ga", 0.0, 0.75, 0.1687], ["In", 0.25, 0.5, 0.1687], ["Ga", 0.5, 0.25, 0.1687], ["In", 0.75, 0.0, 0.1687], ["Ga", 0.5, 0.75, 0.1687], ["In", 0.75, 0.5, 0.1687], ["As", 0.1151, 0.125, 0.1265], ["As", 0.385, 0.375, 0.1265], ["As", 0.1151, 0.625, 0.1265], ["As", 0.385, 0.875, 0.1265], ["As", 0.6151, 0.125, 0.1265], ["As", 0.885, 0.375, 0.1265], ["As", 0.6151, 0.625, 0.1265], ["As", 0.885, 0.875, 0.1265], ["Ga", 0.9982, 0.002, 0.0833], ["In", 0.2549, 0.2409, 0.0849], ["Ga", 0.002, 0.5002, 0.0871], ["In", 0.2454, 0.7564, 0.0821], ["Ga", 0.5008, 0.9972, 0.0826], ["In", 0.7487, 0.2481, 0.0804], ["Ga", 0.5098, 0.4942, 0.0852], ["In", 0.7479, 0.7523, 0.0838], ["As", 0.121, 0.3784, 0.0487], ["As", 0.3726, 0.1079, 0.0395], ["As", 0.1081, 0.8839, 0.038], ["As", 0.3981, 0.6273, 0.0467], ["As", 0.617, 0.3789, 0.0378], ["As", 0.8904, 0.122, 0.0375], ["As", 0.6271, 0.8865, 0.0402], ["As", 0.8811, 0.6143, 0.0471], ["Ga", 0.0029, 0.2715, 0.0031], ["In", 0.2071, 0.0336, 0.9901], ["Ga", 0.9815, 0.7456, 0.0058], ["In", 0.2904, 0.472, 0.0127], ["Ga", 0.4896, 0.2429, 0.0037], ["In", 0.7782, 0.9818, 0.9907], ["Ga", 0.5304, 0.7299, 0.0059], ["In", 0.7849, 0.4822, 0.9956], ["O", 0.5631, 0.6095, 0.6048], ["O", 0.7197, 0.3107, 0.6799], ["Ga", 0.4236, 0.9837, 0.8749], ["O", 0.252, 0.1741, 0.6468], ["O", 0.2366, 0.6598, 0.9252], ["O", 0.0337, 0.8016, 0.6468], ["O", 0.2036, 0.0249, 0.7312], ["O", 0.9958, 0.1777, 0.7886], ["O", 0.3786, 0.6778, 0.5538], ["O", 0.5506, 0.8618, 0.5794], ["O", 0.2948, 0.1407, 0.5792], ["O", 0.528, 0.8579, 0.4981], ["O", 0.5235, 0.468, 0.6783], ["Ga", 0.4542, 0.7637, 0.7162], ["Si", 0.254, 0.3746, 0.7251], ["O", 0.1985, 0.6241, 0.6457], ["O", 0.2433, 0.2843, 0.9031], ["O", 0.5025, 0.1032, 0.5429], ["O", 0.3376, 0.9247, 0.5279], ["O", 0.3445, 0.3755, 0.4438], ["O", 0.0414, 0.5435, 0.9157], ["Ga", 0.5845, 0.3323, 0.653], ["O", 0.0444, 0.211, 0.6156], ["Si", 0.0936, 0.8856, 0.6767], ["Ga", 0.4608, 0.5688, 0.6442], ["O", 0.0374, 0.3498, 0.8417], ["O", 0.5841, 0.2372, 0.8163], ["O", 0.2062, 0.9492, 0.9344], ["Ga", 0.6302, 0.5149, 0.5037], ["O", 0.1968, 0.4675, 0.961], ["O", 0.8957, 0.3077, 0.5051], ["Si", 0.2682, 0.7422, 0.6491], ["Ga", 0.3679, 0.4162, 0.4947], ["O", 0.4007, 0.0464, 0.7055], ["O", 0.0795, 0.3236, 0.5543], ["Si", 0.6208, 0.9189, 0.8163], ["Ga", 0.7512, 0.3976, 0.7249], ["O", 0.6014, 0.8021, 0.7907], ["Ga", 0.2333, 0.8643, 0.5645], ["O", 0.2984, 0.241, 0.7182], ["Ga", 0.0449, 0.053, 0.7555], ["O", 0.1303, 0.3626, 0.7473], ["Ga", 0.0894, 0.2986, 0.7944], ["O", 0.5677, 0.8549, 0.7022], ["Ga", 0.8255, 0.4131, 0.653], ["Si", 0.3887, 0.8681, 0.4887], ["O", 0.9388, 0.9385, 0.864], ["O", 0.9223, 0.4231, 0.6002], ["O", 0.9449, 0.6689, 0.739], ["Ga", 0.2545, 0.8034, 0.9117], ["Ga", 0.6128, 0.6425, 0.7885], ["O", 0.5161, 0.2033, 0.7429], ["O", 0.5886, 0.4535, 0.5517], ["O", 0.3986, 0.8355, 0.8916], ["Si", 0.9044, 0.5451, 0.5755], ["O", 0.7264, 0.9892, 0.5309], ["O", 0.9577, 0.5245, 0.802], ["Ga", 0.1409, 0.2561, 0.8682], ["O", 0.9142, 0.7054, 0.887], ["O", 0.7655, 0.3516, 0.8255], ["Si", 0.2262, 0.4894, 0.6424], ["O", 0.0645, 0.1176, 0.8711], ["O", 0.7644, 0.6208, 0.7794], ["Ga", 0.9607, 0.0634, 0.8268], ["O", 0.2868, 0.1201, 0.4823], ["Ga", 0.2446, 0.0849, 0.8135], ["O", 0.4415, 0.7986, 0.9701], ["O", 0.9485, 0.7525, 0.8039], ["O", 0.6864, 0.4235, 0.6211], ["O", 0.9417, 0.5227, 0.5323], ["Ga", 0.9858, 0.3089, 0.7154], ["O", 0.9797, 0.4661, 0.4619], ["O", 0.8752, 0.3461, 0.7481], ["O", 0.7687, 0.5728, 0.5757], ["O", 0.396, 0.6992, 0.6678], ["O", 0.1657, 0.9174, 0.4735], ["Si", 0.6209, 0.7553, 0.485], ["O", 0.2167, 0.8218, 0.6826], ["O", 0.12, 0.0992, 0.4329], ["Ga", 0.1457, 0.9936, 0.8866], ["O", 0.6541, 0.6451, 0.9895], ["O", 0.0983, 0.6922, 0.4533], ["O", 0.9156, 0.9811, 0.7773], ["O", 0.0842, 0.658, 0.9801], ["O", 0.1391, 0.4267, 0.6152], ["Ga", 0.9306, 0.841, 0.7552], ["O", 0.3371, 0.7379, 0.4828], ["Ga", 0.5211, 0.7209, 0.5661], ["Ga", 0.3538, 0.14, 0.5293], ["O", 0.3678, 0.0576, 0.7796], ["Si", 0.8944, 0.4428, 0.4966], ["Si", 0.9238, 0.7639, 0.6216], ["O", 0.9023, 0.906, 0.4377], ["O", 0.7831, 0.5254, 0.6926], ["O", 0.0816, 0.1023, 0.5078], ["O", 0.6208, 0.4153, 0.7522], ["Ga", 0.0018, 0.2177, 0.5279], ["Si", 0.0463, 0.3392, 0.5989], ["Si", 0.3323, 0.9829, 0.7405], ["Si", 0.1377, 0.5863, 0.9454], ["O", 0.2185, 0.2386, 0.8187], ["O", 0.8612, 0.8202, 0.9792], ["O", 0.1404, 0.8385, 0.8728], ["O", 0.3551, 0.4405, 0.7458], ["Ga", 0.0718, 0.8022, 0.491], ["O", 0.7922, 0.8143, 0.7291], ["O", 0.9078, 0.1113, 0.5544], ["Si", 0.9114, 0.5817, 0.9071], ["O", 0.5944, 0.1566, 0.9789], ["Ga", 0.6593, 0.8818, 0.7408], ["O", 0.61, 0.6696, 0.5225], ["O", 0.5101, 0.2802, 0.6038], ["O", 0.5159, 0.0089, 0.9161], ["Ga", 0.5261, 0.1204, 0.7874], ["O", 0.4697, 0.2281, 0.669], ["Ga", 0.6229, 0.3918, 0.8058], ["O", 0.0459, 0.1643, 0.7137], ["Ga", 0.8325, 0.9451, 0.4852], ["Ga", 0.962, 0.9627, 0.5616], ["Ga", 0.1779, 0.1239, 0.6896], ["O", 0.5139, 0.997, 0.8312], ["O", 0.6071, 0.6852, 0.4467], ["O", 0.852, 0.4862, 0.8818], ["O", 0.6874, 0.2598, 0.5348], ["Ga", 0.5797, 0.9676, 0.5441], ["O", 0.2706, 0.5313, 0.5081], ["O", 0.5174, 0.6383, 0.7421], ["O", 0.8219, 0.1027, 0.476], ["O", 0.3521, 0.4783, 0.6243], ["O", 0.707, 0.8964, 0.8497], ["O", 0.1747, 0.742, 0.5322], ["O", 0.6676, 0.8135, 0.9255], ["O", 0.1203, 0.0016, 0.8021], ["O", 0.7674, 0.4857, 0.4857], ["O", 0.5048, 0.4802, 0.4761], ["O", 0.3637, 0.3278, 0.9828], ["O", 0.7608, 0.0331, 0.9311], ["Ga", 0.6234, 0.1221, 0.93], ["Ga", 0.7957, 0.9801, 0.8826], ["Ga", 0.83, 0.6745, 0.7009], ["O", 0.3591, 0.8514, 0.745], ["Ga", 0.2322, 0.3094, 0.9528], ["O", 0.1327, 0.2017, 0.9759], ["O", 0.2843, 0.8116, 0.6102], ["Ga", 0.4953, 0.4861, 0.7312], ["O", 0.89, 0.8692, 0.5948], ["Si", 0.2883, 0.6602, 0.5201], ["Si", 0.1638, 0.057, 0.4751], ["O", 0.1177, 0.009, 0.6564], ["O", 0.12, 0.9722, 0.576], ["O", 0.9005, 0.3595, 0.9796], ["O", 0.56, 0.5273, 0.817], ["O", 0.6429, 0.0018, 0.777], ["O", 0.6381, 0.231, 0.8953], ["O", 0.8165, 0.1091, 0.8494], ["Ga", 0.7487, 0.7244, 0.957], ["Ga", 0.1544, 0.1005, 0.6083], ["O", 0.2224, 0.4301, 0.6845], ["O", 0.9642, 0.6525, 0.5956], ["O", 0.3834, 0.9162, 0.4455], ["O", 0.9648, 0.3697, 0.6689], ["O", 0.8349, 0.5951, 0.9463], ["Ga", 0.7737, 0.1405, 0.5256], ["Ga", 0.9933, 0.7948, 0.8555], ["Si", 0.4264, 0.1813, 0.7101], ["Ga", 0.3796, 0.2093, 0.6197], ["Si", 0.6529, 0.5114, 0.5877], ["Ga", 0.8992, 0.4279, 0.8377], ["O", 0.7434, 0.8152, 0.4797], ["O", 0.5895, 0.0826, 0.4483], ["O", 0.9556, 0.8805, 0.5151], ["O", 0.2867, 0.0422, 0.8624], ["Ga", 0.7123, 0.223, 0.8515], ["O", 0.0257, 0.9027, 0.7168], ["Si", 0.9009, 0.6324, 0.783], ["O", 0.8298, 0.7209, 0.6517], ["Ga", 0.5199, 0.8495, 0.9299], ["Ga", 0.5465, 0.2707, 0.5514], ["O", 0.4057, 0.2968, 0.5264]]}, "definitions": "The barrier for holes is the channel's valence edge less the insulator's, and that for electrons is the insulator's conduction edge less the channel's. By our own rule, the glass's valence edge passes over one filled level for every 20 anions, which in oxides usually puts it 0.2 to 0.7 eV under the highest, and with nitrogen can put it further. Its conduction edge passes over up to as many empty levels that are spread over fewer than ten atoms.", "run_times": ["r²SCAN and HSE06 on the channel's crystal in our DFT code (8 atoms): 279 s on 16 vCPUs (AMD EPYC).", "melt, quench and vibrations of the glass with PET-MAD, 6 runs (122 atoms): 1,129 to 1,487 s each on 4 vCPUs (Intel Xeon).", "r²SCAN relaxation of the glass in our DFT code, 6 runs (122 atoms): 143 to 1,063 s each on 16 vCPUs (AMD EPYC, Intel Xeon).", "levels of the glass in our DFT code, once with HSE06 and twice with dielectric-dependent PBE0, 6 runs (122 atoms): 358 to 1,308 s each on 16 vCPUs (AMD EPYC, Intel Xeon).", "melt and quench of the insulator on the channel with PET-MAD, 10 runs (267 atoms): 806 to 2,492 s each on 16 vCPUs (AMD EPYC, Intel Xeon).", "r²SCAN relaxation of the stack in our DFT code, 10 runs (267 atoms): 362 to 891 s each on 16 vCPUs (AMD EPYC, Intel Xeon)."]}